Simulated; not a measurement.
{"formula": "Hg3Te2S", "space_group": "Cmc2_1", "property": "Bader charges", "method": {"name": "r²SCAN+rVV10, with Bader's analysis of the density", "program": "our DFT code", "known_error": "In our tests on over 100 crystals, our DFT code's and VASP's mean charges of an element differed by 0.01 e in the median, and by about 0.3 e at most, in perchlorates, where our DFT code's match a calculation with all the electrons."}, "notes": ["Sites are numbered by element in the order of the structure's list, and are given only where an element's atoms differ by 0.05 e or more.", "A Bader charge is not an oxidation state: in a salt it's usually smaller, and in an alloy it also counts how the atoms share the space.", "Our own script averages the atoms' charges, and gives any maximum of the density on a bond between two like atoms of a non-metal or metalloid to those atoms.", "Electrons between the atoms, as in an electride, count as an atom's unless the density has a maximum there.", "The values leave out spin–orbit coupling."], "caution": "The crystal's structure or ground state is in some doubt; see the notes after the results.", "values": {"mean_charges_e": {"Hg": 0.31, "Te": -0.18, "S": -0.59}, "charges_of_unlike_sites_e": {"Hg1": 0.39, "Hg2": 0.28}, "mean_basin_volumes_Å3": {"Hg": 28.2, "Te": 38.6, "S": 26.6}}, "structure": {"cell": {"a": 13.4, "b": 7.676, "c": 7.326}, "sites": [["Hg", "4a", 0, 0.1489, 0], ["Hg", "8b", 0.1555, 0.3214, 0.455], ["Te", "8b", 0.1626, 0.328, 0.8419], ["S", "4a", 0, 0.1563, 0.3481]], "relaxed_in": "r²SCAN+rVV10", "starting_structure": "a calculated one from the Alexandria database"}, "ground_state": {"method": "r²SCAN+rVV10", "program": "our DFT code", "energy_above_hull_meV_per_atom": 28, "magnetic_order": "none"}, "notes_on_the_results": {"notes": ["The remaining notes are on the crystal's structure and ground state.", "The ground state's bands, in r²SCAN+rVV10, touch or overlap only slightly, and that functional can close a real gap."]}, "run_times": {"this_property": ["Our DFT code, r²SCAN+rVV10 single point with Bader charges (12 atoms, 240 k-points): 22 s on 16 vCPUs (AMD EPYC)."]}}